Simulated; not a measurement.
{"material": "KTaO₃/La₀.₅Bi₀.₅ScO₃ on La₀.₅Bi₀.₅ScO₃(001)", "family": "junctions of perovskite oxides", "design": {"substrate": "La0.5Bi0.5ScO3", "face": "001", "first": "KTaO3", "second": "La0.5Bi0.5ScO3"}, "junction": "KTaO₃/La₀.₅Bi₀.₅ScO₃ on La₀.₅Bi₀.₅ScO₃(001)", "structure": "perovskite", "substrate": "La₀.₅Bi₀.₅ScO₃", "face": "(001)", "method": {"program": "dft", "version": "0.2.0 for most permittivities and relaxations of superlattices", "settings": "PAW at 520 eV. Each layer is relaxed in r²SCAN as a strained bulk crystal. Its band edges are those of a dielectric-dependent hybrid, which is PBE0 with its share of exact exchange set once to the inverse of the layer's electronic permittivity in r²SCAN. r²SCAN adds the shifts from a finer k-mesh and from spin–orbit coupling. The potentials at the atoms of an r²SCAN superlattice line up the two layers, whose middles are held while the interfaces relax, and the barriers are the mean of its two interfaces'."}, "check_against_measurements": {"summary": "The barrier for holes was compared with five measured junctions (Schafranek et al., 2011; Treske et al., 2015; Baniecki et al., 2017; Kim et al., 2019; Hoffmann et al., 2026), which are too few for a verdict. Two of the five are photoemission values that their authors think 0.3 and 0.4 eV too small, and two more junctions were left out since laboratories disagree. Its mean error was 0.58 eV in a value, more than the measured values' mean size of 0.34 eV, and 0.43 eV in a change between two junctions, which beats predicting no change (0.73 eV) only through one of the five. Two barriers calculated as 1.1 eV were measured as 0.16 and 0.30 eV, and one calculated as −0.54 eV as 0.15 eV. HSE06, which hadn't been chosen beforehand, did better on the same five, with 0.37 eV in a value and 0.16 eV in a change. The barrier for electrons did worse than predicting no change, with a mean error of 1.2 eV on six junctions, whose values were derived from valence offsets and gaps, or from tunnelling fits that their authors call underestimates (Kim et al., 2017 and 2019; Cho et al., 2021). Alloys and the gaps are unchecked.", "properties": {"barrier for holes": {"bar": "missed, with too few cases, an error in a change of 0.43 eV, against a bar of 0.35 and 0.73 for predicting no change, and an error in a value of 0.58 eV, against a bar of 0.17", "least_change_taken_as_resolved": "0.75 eV"}}, "failed": {"barrier for electrons": "an error in a change of 0.83 eV, against a bar of 0.13 and 0.27 for predicting no change"}}, "warnings": "An alloy is one small ordered cell, the interfaces are undoped, and the atoms don't vibrate. Whether a layer could be grown, or would relax its strain, separate or take another structure, is untested. Each bulk layer keeps a centre of inversion, so a ferroelectric is calculated unpolarised. The superlattice's free planes can polarise. In five junctions with a titanate, barring their moves in the plane changed the r²SCAN line-up by up to 0.05 eV. Relaxed in the DFT code's r²SCAN, eleven alloys' lattice constants lay from 0.1% below to 0.8% above the interpolated ones, so an alloy's strains can be out by that much. Two B cations in equal amounts are in rock-salt order, whose gap may be far from a random alloy's. The layers share an AO plane at one interface and a BO₂ plane at the other, and the barriers are the mean of the two. Those planes leave no charge even where the cations' valences differ, so any electron gas is left out.", "definitions": "The barrier for electrons is the second layer's conduction edge less the first's, and that for holes is the first's valence edge less the second's. Of the four methods, the last is the result, and the only one that the check against measurements speaks of. The substrate only sets the lattice in the plane. Strain is positive under tension, against a lattice that in an alloy is interpolated linearly between calculated ones.", "barriers_from_the_first_layer_into_the_second_eV": {"r²SCAN": {"electrons": 1.548, "holes": -0.564}, "HSE06": {"electrons": 1.562, "holes": -0.793}, "dielectric-dependent hybrid": {"electrons": 1.507, "holes": -0.81}, "that hybrid with spin–orbit coupling": {"electrons": 0.986, "holes": -0.813}}, "calculated_alignment": "staggered (type II)", "layers": [{"material": "KTaO₃", "is_an_ordered_model_of_an_alloy": false, "strains_along_the_cell_vectors_in_the_plane_percent": [1.28, 1.28], "principal_strains_in_the_plane_percent": [1.28, 1.28], "strain_along_the_growth_percent": -0.44, "mean_bonds_A": {"Ta–O": 2.009}, "mean_B_O_B_angles_degrees": {"in the plane": 180.0, "across the plane": 180.0}, "electronic_permittivity_r2scan": 4.95, "share_of_exact_exchange": 0.202, "orbitals_of_the_edges_r2scan": {"valence": {"O 2p": 1.0}, "conduction": {"Ta 5d": 1.0}}, "gap_eV": {"r²SCAN": 2.534, "HSE06": 3.48, "dielectric-dependent hybrid": 3.807, "that hybrid with spin–orbit coupling": 3.669}, "structure_before_relaxing_A": {"symbols": ["O", "O", "O", "O", "O", "O", "O", "O", "O", "O", "O", "O", "Ta", "Ta", "Ta", "Ta", "K", "K", "K", "K"], "cell": [[5.715, 0.0, 0.0], [0.0, 5.715, 0.0], [0.0, 0.0, 7.919526]], "positions": [[1.285875, 1.571625, -0.197998], [4.143375, 1.285875, 0.197998], [1.571625, 4.429125, -0.197998], [4.429125, 4.143375, 0.197998], [0.285735, 0.0, 1.979881], [2.571765, 2.8575, 1.979881], [1.285875, 1.571625, 4.157761], [4.143375, 1.285875, 3.761765], [1.571625, 4.429125, 4.157761], [4.429125, 4.143375, 3.761765], [-0.285735, 0.0, 5.939644], [3.143235, 2.8575, 5.939644], [0.0, 0.0, 0.0], [2.8575, 2.8575, 0.0], [0.0, 0.0, 3.959763], [2.8575, 2.8575, 3.959763], [2.8575, 0.0, 1.979881], [0.0, 2.8575, 1.979881], [2.8575, 0.0, 5.939644], [0.0, 2.8575, 5.939644]]}, "structure_after_relaxing_A": {"symbols": ["O", "O", "O", "O", "O", "O", "O", "O", "O", "O", "O", "O", "Ta", "Ta", "Ta", "Ta", "K", "K", "K", "K"], "cell": [[5.715, 0.0, 0.0], [0.0, 5.715, 0.0], [0.0, 0.0, 7.944895]], "positions": [[1.42874, 1.428747, 7.94469], [4.28624, 1.428753, 0.000205], [1.42876, 4.286247, 7.94469], [4.28626, 4.286253, 0.000205], [0.000311, 1.2e-05, 1.986224], [2.857189, 2.857512, 1.986224], [1.42874, 1.428747, 3.972652], [4.28624, 1.428753, 3.972243], [1.42876, 4.286247, 3.972652], [4.28626, 4.286253, 3.972243], [5.714689, -1.2e-05, 5.958671], [2.857811, 2.857488, 5.958671], [-0.0, -0.0, 0.0], [2.8575, 2.8575, 0.0], [-0.0, 0.0, 3.972447], [2.8575, 2.8575, 3.972447], [2.857528, -8.6e-05, 1.986224], [-2.8e-05, 2.857414, 1.986224], [2.857472, 8.6e-05, 5.958671], [2.8e-05, 2.857586, 5.958671]]}}, {"material": "La₀.₅Bi₀.₅ScO₃", "is_an_ordered_model_of_an_alloy": true, "strains_along_the_cell_vectors_in_the_plane_percent": [0.0, 0.0], "principal_strains_in_the_plane_percent": [0.0, 0.0], "strain_along_the_growth_percent": 0.16, "mean_bonds_A": {"Sc–O": 2.114}, "mean_B_O_B_angles_degrees": {"in the plane": 146.1, "across the plane": 146.1}, "electronic_permittivity_r2scan": 5.33, "share_of_exact_exchange": 0.188, "orbitals_of_the_edges_r2scan": {"valence": {"O 2p": 0.802, "La 5d": 0.007, "La 4f": 0.01, "Bi 6s": 0.16, "Bi 6p": 0.013}, "conduction": {"O 2s": 0.057, "O 2p": 0.153, "Sc 3d": 0.211, "La 5d": 0.021, "La 4f": 0.03, "Bi 6p": 0.515}}, "gap_eV": {"r²SCAN": 3.518, "HSE06": 4.249, "dielectric-dependent hybrid": 4.503, "that hybrid with spin–orbit coupling": 3.841}, "structure_before_relaxing_A": {"symbols": ["O", "O", "O", "O", "O", "O", "O", "O", "O", "O", "O", "O", "Sc", "Sc", "Sc", "Sc", "La", "Bi", "La", "Bi"], "cell": [[5.715, 0.0, 0.0], [0.0, 5.715, 0.0], [0.0, 0.0, 8.082]], "positions": [[1.285875, 1.571625, -0.202056], [4.143375, 1.285875, 0.202056], [1.571625, 4.429125, -0.202056], [4.429125, 4.143375, 0.202056], [0.285742, 0.0, 2.0205], [2.571758, 2.8575, 2.0205], [1.285875, 1.571625, 4.243056], [4.143375, 1.285875, 3.838944], [1.571625, 4.429125, 4.243056], [4.429125, 4.143375, 3.838944], [-0.285742, 0.0, 6.0615], [3.143242, 2.8575, 6.0615], [0.0, 0.0, 0.0], [2.8575, 2.8575, 0.0], [0.0, 0.0, 4.041], [2.8575, 2.8575, 4.041], [2.8575, 0.0, 2.0205], [0.0, 2.8575, 2.0205], [2.8575, 0.0, 6.0615], [0.0, 2.8575, 6.0615]]}, "structure_after_relaxing_A": {"symbols": ["O", "O", "O", "O", "O", "O", "O", "O", "O", "O", "O", "O", "Sc", "Sc", "Sc", "Sc", "La", "Bi", "La", "Bi"], "cell": [[5.715, 0.0, 0.0], [0.0, 5.715, 0.0], [0.0, 0.0, 8.095219]], "positions": [[1.134946, 1.727831, 7.595551], [3.952034, 1.107837, 0.348585], [1.762966, 4.607163, 7.746634], [4.580054, 3.987169, 0.499668], [0.543138, 0.193745, 2.023805], [2.218778, 3.004844, 2.023805], [1.134946, 1.727831, 4.547277], [3.952034, 1.107837, 3.699024], [1.762966, 4.607163, 4.396194], [4.580054, 3.987169, 3.547942], [5.171862, -0.193745, 6.071414], [3.496222, 2.710156, 6.071414], [0.0, 0.0, -0.0], [2.8575, 2.8575, -0.0], [0.0, 0.0, 4.047609], [2.8575, 2.8575, 4.047609], [2.888488, -0.229472, 2.023805], [-0.061636, 2.673744, 2.023805], [2.826512, 0.229472, 6.071414], [0.061636, 3.041256, 6.071414]]}}], "superlattice": {"thicknesses_A": {"KTaO₃": 21.8, "La₀.₅Bi₀.₅ScO₃": 26.3}, "atoms_held": [1, 3, 6, 8, 11, 14, 17, 20, 23, 26, 29, 31, 34, 36, 39, 42, 45, 48, 51, 53, 56, 59, 63, 66, 70, 73, 76, 79, 82, 85, 89, 92, 95, 98, 102, 105, 108, 111, 115, 118], "structure_before_relaxing_A": {"symbols": ["O", "O", "O", "O", "O", "O", "O", "O", "O", "O", "O", "O", "O", "O", "O", "O", "O", "O", "O", "O", "O", "O", "O", "O", "O", "O", "O", "O", "O", "O", "O", "O", "O", "Ta", "Ta", "Ta", "Ta", "Ta", "Ta", "Ta", "Ta", "Ta", "Ta", "Ta", "K", "K", "K", "K", "K", "K", "K", "K", "K", "K", "K", "O", "O", "O", "O", "O", "O", "O", "O", "O", "O", "O", "O", "O", "O", "O", "O", "O", "O", "O", "O", "O", "O", "O", "O", "O", "O", "O", "O", "O", "O", "O", "O", "O", "O", "O", "O", "O", "O", "O", "Sc", "Sc", "Sc", "Sc", "Sc", "Sc", "Sc", "Sc", "Sc", "Sc", "Sc", "Sc", "Sc", "La", "La", "La", "Bi", "Bi", "Bi", "La", "La", "La", "La", "Bi", "Bi", "Bi"], "cell": [[5.715, 0.0, 0.0], [0.0, 5.715, 0.0], [0.0, 0.0, 48.157923]], "positions": [[1.42874, 1.428747, 48.157718], [1.42874, 1.428747, 7.94469], [1.42874, 1.428747, 15.889585], [4.28624, 1.428753, 7.9451], [4.28624, 1.428753, 15.889995], [1.42876, 4.286247, 48.157718], [1.42876, 4.286247, 7.94469], [1.42876, 4.286247, 15.889585], [4.28626, 4.286253, 7.9451], [4.28626, 4.286253, 15.889995], [0.000311, 1.2e-05, 1.986224], [0.000311, 1.2e-05, 9.931119], [0.000311, 1.2e-05, 17.876014], [2.857189, 2.857512, 1.986224], [2.857189, 2.857512, 9.931119], [2.857189, 2.857512, 17.876014], [1.42874, 1.428747, 3.972652], [1.42874, 1.428747, 11.917547], [1.42874, 1.428747, 19.862442], [4.28624, 1.428753, 3.972243], [4.28624, 1.428753, 11.917138], [4.28624, 1.428753, 19.862033], [1.42876, 4.286247, 3.972652], [1.42876, 4.286247, 11.917547], [1.42876, 4.286247, 19.862442], [4.28626, 4.286253, 3.972243], [4.28626, 4.286253, 11.917138], [4.28626, 4.286253, 19.862033], [5.714689, 5.714988, 5.958671], [5.714689, 5.714988, 13.903566], [2.857811, 2.857488, 5.958671], [2.857811, 2.857488, 13.903566], [2.857811, 2.857488, 21.848461], [-0.0, -0.0, 0.0], [-0.0, -0.0, 7.944895], [-0.0, -0.0, 15.88979], [2.8575, 2.8575, 7.944895], [2.8575, 2.8575, 15.88979], [-0.0, -0.0, 3.972447], [-0.0, -0.0, 11.917342], [-0.0, -0.0, 19.862237], [2.8575, 2.8575, 3.972447], [2.8575, 2.8575, 11.917342], [2.8575, 2.8575, 19.862237], [2.857528, 5.714914, 1.986224], [2.857528, 5.714914, 9.931119], [2.857528, 5.714914, 17.876014], [5.714972, 2.857414, 1.986224], [5.714972, 2.857414, 9.931119], [5.714972, 2.857414, 17.876014], [2.857472, 8.6e-05, 5.958671], [2.857472, 8.6e-05, 13.903566], [2.8e-05, 2.857586, 5.958671], [2.8e-05, 2.857586, 13.903566], [2.8e-05, 2.857586, 21.848461], [1.134946, 1.727831, 23.372598], [1.134946, 1.727831, 31.467817], [1.134946, 1.727831, 39.563036], [3.952034, 1.107837, 24.220851], [3.952034, 1.107837, 32.31607], [3.952034, 1.107837, 40.411289], [3.952034, 1.107837, 0.348585], [1.762966, 4.607163, 23.523681], [1.762966, 4.607163, 31.6189], [1.762966, 4.607163, 39.714119], [4.580054, 3.987169, 24.371934], [4.580054, 3.987169, 32.467153], [4.580054, 3.987169, 40.562372], [4.580054, 3.987169, 0.499668], [0.543138, 0.193745, 25.896071], [0.543138, 0.193745, 33.99129], [0.543138, 0.193745, 42.086509], [2.218778, 3.004844, 25.896071], [2.218778, 3.004844, 33.99129], [2.218778, 3.004844, 42.086509], [1.134946, 1.727831, 28.419543], [1.134946, 1.727831, 36.514762], [1.134946, 1.727831, 44.609981], [3.952034, 1.107837, 27.57129], [3.952034, 1.107837, 35.666509], [3.952034, 1.107837, 43.761728], [1.762966, 4.607163, 28.26846], [1.762966, 4.607163, 36.363679], [1.762966, 4.607163, 44.458898], [4.580054, 3.987169, 27.420208], [4.580054, 3.987169, 35.515427], [4.580054, 3.987169, 43.610646], [5.171862, 5.521255, 21.848461], [5.171862, 5.521255, 29.94368], [5.171862, 5.521255, 38.038899], [5.171862, 5.521255, 46.134118], [3.496222, 2.710156, 29.94368], [3.496222, 2.710156, 38.038899], [3.496222, 2.710156, 46.134118], [-0.0, -0.0, 23.872266], [-0.0, -0.0, 31.967485], [-0.0, -0.0, 40.062704], [2.8575, 2.8575, 23.872266], [2.8575, 2.8575, 31.967485], [2.8575, 2.8575, 40.062704], [2.8575, 2.8575, 0.0], [-0.0, -0.0, 27.919875], [-0.0, -0.0, 36.015094], [-0.0, -0.0, 44.110313], [2.8575, 2.8575, 27.919875], [2.8575, 2.8575, 36.015094], [2.8575, 2.8575, 44.110313], [2.888488, 5.485528, 25.896071], [2.888488, 5.485528, 33.99129], [2.888488, 5.485528, 42.086509], [5.653364, 2.673744, 25.896071], [5.653364, 2.673744, 33.99129], [5.653364, 2.673744, 42.086509], [2.826512, 0.229472, 21.848461], [2.826512, 0.229472, 29.94368], [2.826512, 0.229472, 38.038899], [2.826512, 0.229472, 46.134118], [0.061636, 3.041256, 29.94368], [0.061636, 3.041256, 38.038899], [0.061636, 3.041256, 46.134118]]}, "structure_after_relaxing_A": {"symbols": ["O", "O", "O", "O", "O", "O", "O", "O", "O", "O", "O", "O", "O", "O", "O", "O", "O", "O", "O", "O", "O", "O", "O", "O", "O", "O", "O", "O", "O", "O", "O", "O", "O", "Ta", "Ta", "Ta", "Ta", "Ta", "Ta", "Ta", "Ta", "Ta", "Ta", "Ta", "K", "K", "K", "K", "K", "K", "K", "K", "K", "K", "K", "O", "O", "O", "O", "O", "O", "O", "O", "O", "O", "O", "O", "O", "O", "O", "O", "O", "O", "O", "O", "O", "O", "O", "O", "O", "O", "O", "O", "O", "O", "O", "O", "O", "O", "O", "O", "O", "O", "O", "Sc", "Sc", "Sc", "Sc", "Sc", "Sc", "Sc", "Sc", "Sc", "Sc", "Sc", "Sc", "Sc", "La", "La", "La", "Bi", "Bi", "Bi", "La", "La", "La", "La", "Bi", "Bi", "Bi"], "cell": [[5.715, 0.0, 0.0], [0.0, 5.715, 0.0], [0.0, 0.0, 48.157923]], "positions": [[1.259471, 1.469064, 47.771196], [1.42874, 1.428747, 7.94469], [1.402637, 1.422132, 15.868395], [4.28624, 1.428753, 7.9451], [4.264996, 1.439748, 15.903845], [1.552532, 4.485119, 47.77742], [1.42876, 4.286247, 7.94469], [1.406431, 4.293995, 15.871702], [4.28626, 4.286253, 7.9451], [4.258872, 4.278622, 15.908447], [0.098433, 0.006853, 1.950392], [0.000311, 1.2e-05, 9.931119], [0.041488, -0.008741, 17.871652], [2.760689, 2.854397, 2.04939], [2.857189, 2.857512, 9.931119], [2.769559, 2.835619, 17.866216], [1.413165, 1.402415, 4.012703], [1.42874, 1.428747, 11.917547], [1.444911, 1.379468, 20.00947], [4.284454, 1.424243, 3.953179], [4.28624, 1.428753, 11.917138], [4.268822, 1.404566, 19.769954], [1.406871, 4.295798, 4.010125], [1.42876, 4.286247, 11.917547], [1.473675, 4.323164, 19.986046], [4.283952, 4.281009, 3.951512], [4.28626, 4.286253, 11.917138], [4.26879, 4.289876, 19.756918], [5.694132, 5.712302, 5.962301], [5.714689, 5.714988, 13.903566], [2.856739, 2.8561, 5.975082], [2.857811, 2.857488, 13.903566], [3.072696, 2.774318, 21.758267], [-0.033334, 0.029393, 0.028259], [0.0, 0.0, 7.944895], [0.094587, 0.008299, 15.885918], [2.8575, 2.8575, 7.944895], [2.942651, 2.865207, 15.884949], [0.106726, -0.008964, 4.010314], [0.0, 0.0, 11.917342], [-0.027696, 0.098927, 19.872115], [2.961013, 2.847985, 3.948725], [2.8575, 2.8575, 11.917342], [2.880471, 2.979637, 19.859263], [2.88703, 5.696536, 2.013037], [2.857528, 5.714914, 9.931119], [2.86994, 5.749124, 17.839641], [5.753016, 2.83912, 2.017548], [5.714972, 2.857414, 9.931119], [5.741135, 2.884873, 17.855348], [2.888205, -0.004002, 5.971295], [2.857472, 8.6e-05, 13.903566], [0.025589, 2.853442, 5.972618], [2.8e-05, 2.857586, 13.903566], [0.01816, 2.947453, 21.921913], [1.359172, 1.523517, 23.568528], [1.134946, 1.727831, 31.467817], [1.137945, 1.725385, 39.553004], [4.041137, 1.096194, 24.078222], [3.952034, 1.107837, 32.31607], [3.949127, 1.115113, 40.409148], [4.159263, 1.173635, -0.0303], [1.843172, 4.599415, 23.576945], [1.762966, 4.607163, 31.6189], [1.75461, 4.604909, 39.702582], [4.587269, 3.992228, 24.390388], [4.580054, 3.987169, 32.467153], [4.563232, 4.003373, 40.589416], [4.570565, 4.080323, 0.009628], [0.544312, 0.092242, 25.931762], [0.543138, 0.193745, 33.99129], [0.53756, 0.181132, 42.056401], [2.242014, 3.03035, 25.919454], [2.218778, 3.004844, 33.99129], [2.213003, 3.012336, 42.06539], [1.151477, 1.722419, 28.429618], [1.134946, 1.727831, 36.514762], [1.171358, 1.686206, 44.561948], [3.958144, 1.10984, 27.561324], [3.952034, 1.107837, 35.666509], [3.953139, 1.089022, 43.796397], [1.767911, 4.599831, 28.297313], [1.762966, 4.607163, 36.363679], [1.799621, 4.643565, 44.380709], [4.597596, 3.9795, 27.431643], [4.580054, 3.987169, 35.515427], [4.635995, 3.945327, 43.696831], [5.404724, 5.653372, 21.773217], [5.170553, 5.517566, 29.950584], [5.171862, 5.521255, 38.038899], [5.290405, 5.462722, 46.099905], [3.506326, 2.710389, 29.950558], [3.496222, 2.710156, 38.038899], [3.359913, 2.798235, 46.086634], [0.091785, -0.017305, 23.926479], [0.0, 0.0, 31.967485], [-0.003927, 0.008076, 40.047853], [2.831103, 2.836609, 23.909262], [2.8575, 2.8575, 31.967485], [2.853008, 2.860772, 40.052274], [2.858134, 2.896298, 0.005228], [0.011297, 0.008933, 27.930655], [0.0, 0.0, 36.015094], [0.042058, 0.039762, 44.05029], [2.866477, 2.864841, 27.93277], [2.8575, 2.8575, 36.015094], [2.785955, 2.841758, 44.086261], [2.908251, 5.515127, 25.866864], [2.888488, 5.485528, 33.99129], [2.888394, 5.492431, 42.084896], [5.662314, 2.737534, 25.895698], [5.653364, 2.673744, 33.99129], [5.645465, 2.695876, 42.098749], [2.850235, 0.222452, 22.008018], [2.829458, 0.23339, 29.94744], [2.826512, 0.229472, 38.038899], [2.789455, 0.217831, 46.08483], [0.071919, 3.049729, 29.941731], [0.061636, 3.041256, 38.038899], [-0.172883, 3.188179, 46.157256]]}}, "run_times": ["r²SCAN relaxation of a strained layer in the DFT code, 4 runs (20 atoms): 29 to 66 s each on 16 vCPUs (AMD EPYC, Intel Xeon).", "r²SCAN bands and permittivity of a strained layer in the DFT code, 2 runs (20 atoms): 70 to 79 s each on 16 vCPUs (AMD EPYC).", "r²SCAN, HSE06, dielectric-dependent hybrid and spin–orbit levels of a strained layer in the DFT code, 2 runs (20 atoms): 98 to 148 s each on 16 vCPUs (AMD EPYC).", "r²SCAN relaxation of the superlattice (120 atoms): 189 s on 16 vCPUs (AMD EPYC)."]}